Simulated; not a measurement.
{"what": "Modifying a surface, as before an etch: added H, on bare Mo(100)", "coverage": "8 H atoms in the cell, which is 10.1 per nm², or 1 for each (1×1) cell of the unreconstructed face", "series": "The coverage changes, through 1, 2, 4, 6, 8, 12 and 16 in the cell.", "method": "Plane-wave PAW DFT in our DFT code, with a smooth cutoff centred on 570 eV, a shifted 4×4 mesh, a dipole correction, and Gaussian smearing of 0.2 eV, extrapolated to zero. Slabs and gases were relaxed in r²SCAN+rVV10. RPBE and rev-vdW-DF2 are single points on the r²SCAN+rVV10 structures and lattice, and of those only rev-vdW-DF2 has dispersion. The cell keeps the untreated lattice, so a modified layer can be strained. Energies have no zero-point, thermal or spin–orbit terms, and none is a barrier. Each slab's energy had a search for lower electronic states, spin-polarised ones included. Each gas is the lowest of a few shapes, in each functional's own lowest spin, which needn't be the measured ground state.", "starting_surface": "Mo₅₆, over 79.1 Å². The slab was cut from the bulk crystal, with 7 atomic layers. The lowest 2 are held at the bulk's places. It lacks any reconstruction that needs a larger cell or another number of atoms, which the real clean face can have.", "search": "Basin hopping with short anneals, on the learned potentials PET-MAD-XS and PET-MAD-S (1.6), which have no spin, tried 14,106 structures, with the added atoms on the surface, in its bonds and beneath it. The lowest structures with other added elements were also tried here, first on a learned potential. The surface's own atoms could move, but none was added or lost. A structure didn't count if a molecule had come off (but for a hydride that hydrogen bonds hold), if two like added atoms had bonded, if one lay among the held atoms, or if it stood over 6 Å above the starting top. DFT calculated 16 of them and relaxed 14, with PET-MAD-S choosing the optimiser's steps. The lowest in this cell needn't be the real surface's form, nor one that it can reach.", "known_errors": "This kind's check against measurements passed for structures, and missed for energies and levels. In r²SCAN+rVV10, 25 bond lengths of adatoms on metals, Si and Ge were off by a mean 1.3% (0.03 Å), and the commonest site was right in all 30 layers, though for I on Ni(100) the lowest structure was a rebuilt one, and not the measured overlayer. It overbound H, O, Cl and I on metals by a mean 12% of the bond to the free atom (0.41 eV in 14 cases, against a mark of 8%), and by 28% in the four with a halogen. On those 14, rev-vdW-DF2 erred by 12% and RPBE by 5%. They take the lowest calculated coverage, which can be below the measured one. In r²SCAN+rVV10, eight changes of a work function, ionisation energy or electron affinity were off by a mean 38% (0.51 eV, against a mark of 25%), and 11 of 12 measured signs were right. The largest error was 87% (2.6 eV), for O on diamond, where the search found a rebuilt layer that the real surface needn't have. Against nine measured enthalpies of reactions among main-group gases, the bare electronic energies were off by a mean 2% (0.16 eV) in r²SCAN+rVV10, 8% in RPBE, 5% in rev-vdW-DF2 and 2% in HSE06. Against four of tungsten's fluorides, which also lack spin–orbit coupling, r²SCAN+rVV10 overbound by a mean 7% (0.9 eV). Removal energies haven't been checked against measurements, and aren't etch rates. They can jump by several eV between coverages, with how well the hole heals. Of about 1,600 whose remaining atoms another calculation also reached, a fifth were over 10% lower with the rest in its lowest known form. RPBE's removal energies can be far below the others'. In one test each on Si, TiN and HfO₂, relaxing the slabs in RPBE at its own volume raised them by 1, 5 and 19% (up to 0.65 eV), which closed under a fifth of that difference. A second search, twice as hard and from another seed, ended over 0.05 eV a cell above or below the first in 3 of 78 plain overlayers, and in 33 of 76 rebuilt layers. Those 33 differed by a median 3% of the mean reaction energy (0.04 eV), and four by over 10%. On the same structures and one k-point, VASP differed from our DFT code by a mean 0.7% in both 173 reaction energies (0.01 eV) and 100 removal energies (0.03 eV). ", "doubts": ["Some of these results are doubtful; see the notes after them."], "lowest_structure_in_r²SCAN+rVV10": "The added atoms lie on the surface, and break none of its back bonds. These changes count from a shifted, turned or mirrored copy of the starting surface, which is nearer to this structure.", "reaction_energies_eV (negative is downhill)": [{"reaction": "1/2 H₂(g) → H(surface)", "mean_from_the_starting_surface": {"r²SCAN+rVV10": -0.7, "RPBE": -0.49, "rev-vdW-DF2": -0.63}, "methods_on_its_sign": "they agree", "mean_from_6_to_8_in_the_cell": {"r²SCAN+rVV10": -0.66, "RPBE": -0.41, "rev-vdW-DF2": -0.57}}, {"reaction": "H(g) → H(surface)", "mean_from_the_starting_surface": {"r²SCAN+rVV10": -3.04, "RPBE": -2.78, "rev-vdW-DF2": -3.06}, "methods_on_its_sign": "they agree"}], "taking_off_an_atom": {"about": "The energy to take one atom of the surface into the gas, alone or with ligands from within 5 Å. PET-MAD-S ranked up to 12 unlike atoms that have enough within that reach, mostly with only their own and the nearest others, and DFT relaxed what the easiest of those left behind. That had no further search, so each value is an upper bound on its reaction's energy in this cell. A lone atom was taken from a modified site. Bonds and moves are net changes, since a like atom can drop into the hole. Only these products were tried.", "from_this_surface": [{"leaves_as": "Mo(g)", "its_unpaired_electrons_in_r²SCAN+rVV10": 6, "energy_eV": {"r²SCAN+rVV10": 6.4, "RPBE": 5.98, "rev-vdW-DF2": 7.17}, "methods_on_the_sign": "they agree", "bonds_cut": {"Mo–Mo": 4, "Mo–H": 2}, "net_bonds_gained_by_the_rest": {"Mo–H": 4}, "atoms_tried": 8, "largest_move_of_the_rest_Å": 1.65, "doubts": ["Some of these results are doubtful; see the notes after them."], "notes_on_the_results": {"doubts": ["It's magnetic in r²SCAN+rVV10 (11.1 μB over all atoms) but hardly or not at all in RPBE, so that may be r²SCAN's known excess of magnetism."]}}], "from_the_starting_surface": [{"leaves_as": "Mo(g)", "its_unpaired_electrons_in_r²SCAN+rVV10": 6, "energy_eV": {"r²SCAN+rVV10": 6.42, "RPBE": 5.95, "rev-vdW-DF2": 7.12}, "methods_on_the_sign": "they agree", "bonds_cut": {"Mo–Mo": 6}, "atoms_tried": 3, "largest_move_of_the_rest_Å": 0.22, "doubts": ["Some of these results are doubtful; see the notes after them."], "notes_on_the_results": {"doubts": ["It's magnetic in r²SCAN+rVV10 (11.4 μB over all atoms) but hardly or not at all in RPBE, so that may be r²SCAN's known excess of magnetism."]}}]}, "the_modified_layer": {"about": "All in r²SCAN+rVV10, as means over each group. For the surface's own atoms, two numbers are the values before and after the modification. Bonds are judged by distance. A back bond joins two of the starting surface's atoms, other than H and terminal groups, and counts as broken once it's 25% longer or another atom has gone into it. ICOHP (more negative for a stronger covalent bond, and not a bond energy) and the bond order ICOBI come from our DFT code's own, still provisional projection, and compare only between bonds of the same elements. Bader's charges are left out where their basins are in doubt. Löwdin's depend on the projection, and show only trends.", "added_atoms": [{"atoms": "8 H, bonded to 2 Mo", "height_over_those_Å": 1.1, "Bader_charge_e": -0.44, "Löwdin_charge_e": -0.23, "H–Mo": {"length_Å": 1.881, "range_Å": [1.85, 1.91], "ICOHP_eV": -2.22, "ICOBI": 0.35}}], "lowest_and_highest_added_atom_over_the_starting_top_Å": [1.08, 1.28], "mean_distance_to_the_nearest_like_added_atom_Å": {"H": 2.39}, "the_surface's_atoms": [{"atoms": "1 Mo, bonded to 1 H of the added atoms", "rise_Å": 0.01, "Bader_charge_e": [-0.1, 0.15], "change_of_Löwdin_charge_e": 0.13, "back_bonds_an_atom": {"before": 6.0, "kept": 6.0}, "kept_back_bonds": {"to": "Mo", "length_Å": [2.713, 2.769], "ICOHP_eV": [-2.18, -1.99], "ICOBI": [0.605, 0.559]}}, {"atoms": "6 Mo, bonded to 2 H of the added atoms", "rise_Å": 0.01, "Bader_charge_e": [-0.1, 0.37], "change_of_Löwdin_charge_e": 0.22, "back_bonds_an_atom": {"before": 6.0, "kept": 6.0}, "kept_back_bonds": {"to": "Mo", "length_Å": [2.713, 2.809], "ICOHP_eV": [-2.18, -1.84], "ICOBI": [0.605, 0.498]}}, {"atoms": "1 Mo, bonded to 3 H of the added atoms", "rise_Å": 0.09, "Bader_charge_e": [-0.1, 0.56], "change_of_Löwdin_charge_e": 0.27, "back_bonds_an_atom": {"before": 6.0, "kept": 6.0}, "kept_back_bonds": {"to": "Mo", "length_Å": [2.713, 2.882], "ICOHP_eV": [-2.18, -1.66], "ICOBI": [0.605, 0.435]}}], "broken_back_bonds_in_the_cell": 0, "the_cell's_net_and_summed_absolute_moments_μB": {"before": [6.67, 10.8], "after": [6.77, 10.9], "note": "8.9 of that last sum lies on the held atoms at the slab's back, and not in the modified layer."}}, "levels_eV": {"work_function_before_and_after": {"r²SCAN+rVV10": [4.15, 4.82], "RPBE": [3.91, 4.63], "rev-vdW-DF2": [4.36, 5.02]}, "its_change": {"r²SCAN+rVV10": 0.67, "RPBE": 0.72, "rev-vdW-DF2": 0.66}}, "other_structures": {"others_that_r²SCAN+rVV10_relaxed_to_within_0.01_to_0.2_eV_a_cell": 8}, "structure": {"about": "Relaxed in r²SCAN+rVV10, in Cartesian Å, and without its 32 deepest atoms.", "cell": [[8.893, 0.0, 0.0], [0.0, 8.893, 0.0], [0.0, 0.0, 29.0]], "added": ["H 7.84 7.67 12.58", "H 7.85 3.35 12.46", "H 5.46 3.38 12.44", "H 3.32 1.23 12.43", "H 3.33 7.83 12.39", "H 1.04 5.59 12.39", "H 1.08 1.17 12.39", "H 3.37 5.56 12.38"], "others": ["Mo 2.26 0.12 11.39", "Mo 6.68 4.29 11.34", "Mo 4.38 6.72 11.32", "Mo 2.20 4.55 11.31", "Mo 6.83 8.64 11.31", "Mo 8.88 2.25 11.31", "Mo 8.84 6.68 11.30", "Mo 4.41 2.29 11.30", "Mo 6.67 2.19 9.85", "Mo 0.00 8.89 9.85", "Mo 4.46 0.02 9.84", "Mo 2.23 6.68 9.84", "Mo 6.66 6.63 9.84", "Mo 4.42 4.44 9.84", "Mo 2.23 2.25 9.84", "Mo 0.00 4.44 9.82", "Mo 2.23 0.02 8.28", "Mo 6.66 4.43 8.27", "Mo 4.45 6.67 8.27", "Mo 0.00 2.22 8.26", "Mo 6.67 8.88 8.26", "Mo 4.45 2.22 8.26", "Mo 8.89 6.67 8.26", "Mo 2.22 4.45 8.25"]}, "notes_on_the_results": {"doubts": ["It's magnetic in r²SCAN+rVV10 (10.9 μB over all atoms) but hardly or not at all in RPBE, so that may be r²SCAN's known excess of magnetism.", "Of the starting surface: It's magnetic in r²SCAN+rVV10 (10.8 μB over all atoms) but hardly or not at all in RPBE, so that may be r²SCAN's known excess of magnetism."]}, "run_times": ["r²SCAN+rVV10 relaxation of the starting surface in our DFT code, with other functionals' single points (56 atoms): 2,791 s on 32 vCPUs (AMD EPYC).", "r²SCAN+rVV10 relaxations of a gas in our DFT code, with other functionals' single points, 3 runs (1 to 2 atoms): 29 to 924 s each on 8 vCPUs (AMD EPYC).", "r²SCAN+rVV10 relaxations with the treatment undone, in our DFT code (56 atoms): 2,597 s on 32 vCPUs (AMD EPYC 9755).", "r²SCAN+rVV10 relaxations of the surfaces that products leave behind, in our DFT code, with other functionals' single points, 2 runs (55 to 63 atoms): 1,841 to 8,207 s each on 32 vCPUs (AMD EPYC, Intel Xeon).", "basin hopping on the learned potentials PET-MAD-XS and PET-MAD-S (1.6), 2 runs (64 atoms): 648 to 853 s each on 16 vCPUs (AMD EPYC, Intel Xeon).", "r²SCAN+rVV10 relaxations of a coverage's candidates in our DFT code, with other functionals' single points (64 atoms): 14,549 s on 32 vCPUs (AMD EPYC).", "relaxations with a learned potential, and not DFT (64 atoms): 1 s on one shared H100."]}